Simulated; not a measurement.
{"series": "Ions by the loss of X from SiH2FX, in the gas", "what_changes": "the ligand X", "about": "These values are gathered from the members' own records, and the series may have further members that aren't given here. A pair of members is compared in the methods that have both. The methods disagree on it if two put it in opposite orders, each by more than any stated margin, and it's otherwise too close to tell if one is within that margin. Signs are counted likewise. A percentage is null where the mean size is within the margin. Agreement between methods doesn't show that they're right.", "quantities": [{"quantity": "the threshold at 0 K of dissociative attachment, with the electron on what is lost, in eV", "methods_and_checks": ["A threshold is the least energy that an electron has to bring for the parts at rest, with no barrier or resonance calculated, and a negative one means that the step gives out energy. Single points in PySCF, in a triple-zeta basis with diffuse functions (quadruple zeta for CCSD(T)), on ωB97X-D3(BJ) structures, with a shared spin–orbit shift and, unless the value is vertical, zero-point energy. A member may never have been made. Each ion has the lowest form that any start reached. Other isomers weren't searched for, and may lie lower. Thresholds of attachment aren't checked against measurements."], "members": [{"member": "e⁻ + SiH2FCl → SiH2F + Cl⁻ (X = Cl)", "ωB97M-V": 1.37, "PBE0-D3(BJ)": 1.27, "r²SCAN-D4": 1.22, "B2GP-PLYP-D3(BJ)": 1.31, "CCSD(T)": 1.37}, {"member": "e⁻ + SiH2FBr → SiH2F + Br⁻ (X = Br)", "ωB97M-V": 0.89, "PBE0-D3(BJ)": 0.8, "r²SCAN-D4": 0.74, "B2GP-PLYP-D3(BJ)": 0.84, "CCSD(T)": 0.85}, {"member": "e⁻ + SiH2FI → SiH2F + I⁻ (X = I)", "ωB97M-V": 0.34, "PBE0-D3(BJ)": 0.29, "r²SCAN-D4": 0.21, "B2GP-PLYP-D3(BJ)": 0.34, "CCSD(T)": 0.31}, {"member": "e⁻ + SiH2F(NsBu2) → SiH2F + NsBu2⁻ (X = NsBu2, di-sec-butylamido)", "ωB97M-V": 3.4, "PBE0-D3(BJ)": 3.24, "r²SCAN-D4": 3.05, "B2GP-PLYP-D3(BJ)": 3.33}], "agreement": {"margin": 0.05, "all methods": {"on_each_member's_sign": {"agree": 4, "disagree": 0}, "on_each_pair's_order": {"agree": 6, "disagree": 0}}, "PBE0-D3(BJ) against ωB97M-V": {"on_each_member's_sign": {"agree": 4, "disagree": 0}, "on_each_pair's_order": {"agree": 6, "disagree": 0}, "mean_difference": -0.1, "mean_absolute_difference_as_percent_of_the_mean_size": 6.7, "mean_absolute_difference_in_changes_between_members_as_percent_of_their_mean_size": 3.5}, "r²SCAN-D4 against ωB97M-V": {"on_each_member's_sign": {"agree": 4, "disagree": 0}, "on_each_pair's_order": {"agree": 6, "disagree": 0}, "mean_difference": -0.195, "mean_absolute_difference_as_percent_of_the_mean_size": 13.0, "mean_absolute_difference_in_changes_between_members_as_percent_of_their_mean_size": 6.8}, "B2GP-PLYP-D3(BJ) against ωB97M-V": {"on_each_member's_sign": {"agree": 4, "disagree": 0}, "on_each_pair's_order": {"agree": 6, "disagree": 0}, "mean_difference": -0.045, "mean_absolute_difference_as_percent_of_the_mean_size": 3.0, "mean_absolute_difference_in_changes_between_members_as_percent_of_their_mean_size": 2.3}, "CCSD(T) against ωB97M-V": {"on_each_member's_sign": {"agree": 3, "disagree": 0}, "on_each_pair's_order": {"agree": 3, "disagree": 0}, "mean_difference": -0.0233, "mean_absolute_difference_as_percent_of_the_mean_size": 2.7, "mean_absolute_difference_in_changes_between_members_as_percent_of_their_mean_size": 3.9}}}, {"quantity": "the threshold at 0 K of dissociative ionisation, in eV", "methods_and_checks": ["A threshold is the least energy that an electron has to bring for the parts at rest, with no barrier or resonance calculated, and a negative one means that the step gives out energy. Single points in PySCF, in a triple-zeta basis with diffuse functions (quadruple zeta for CCSD(T)), on ωB97X-D3(BJ) structures, with a shared spin–orbit shift and, unless the value is vertical, zero-point energy. A member may never have been made. Each ion has the lowest form that any start reached. Other isomers weren't searched for, and may lie lower. The check that follows covers only the members that are marked as within it. On 16 measured thresholds of dissociative ionisation (of halomethanes, three hydrides and three carbonyls), ωB97M-V is off by a mean of 0.25 eV (2.1%), which passes the limit of 3% that was set beforehand, as do its trends."], "members": [{"member": "e⁻ + SiH2FCl → SiH2F⁺ + Cl + 2 e⁻ (X = Cl)", "ωB97M-V": 12.9, "PBE0-D3(BJ)": 12.98, "r²SCAN-D4": 13.06, "B2GP-PLYP-D3(BJ)": 12.85, "CCSD(T)": 12.93}, {"member": "e⁻ + SiH2FBr → SiH2F⁺ + Br + 2 e⁻ (X = Br)", "ωB97M-V": 12.07, "PBE0-D3(BJ)": 12.26, "r²SCAN-D4": 12.33, "B2GP-PLYP-D3(BJ)": 12.1, "CCSD(T)": 12.16}, {"member": "e⁻ + SiH2FI → SiH2F⁺ + I + 2 e⁻ (X = I)", "ωB97M-V": 11.22, "PBE0-D3(BJ)": 11.46, "r²SCAN-D4": 11.48, "B2GP-PLYP-D3(BJ)": 11.28, "CCSD(T)": 11.29}, {"member": "e⁻ + SiH2F(NsBu2) → SiH2F⁺ + NsBu2 + 2 e⁻ (X = NsBu2, di-sec-butylamido)", "ωB97M-V": 12.17, "PBE0-D3(BJ)": 12.15, "r²SCAN-D4": 12.05, "B2GP-PLYP-D3(BJ)": 12.17}], "agreement": {"margin": 0.05, "all methods": {"on_each_member's_sign": {"agree": 4, "disagree": 0}, "on_each_pair's_order": {"agree": 5, "disagree": 1}}, "PBE0-D3(BJ) against ωB97M-V": {"on_each_member's_sign": {"agree": 4, "disagree": 0}, "on_each_pair's_order": {"agree": 5, "disagree": 1}, "mean_difference": 0.123, "mean_absolute_difference_as_percent_of_the_mean_size": 1.1, "mean_absolute_difference_in_changes_between_members_as_percent_of_their_mean_size": 17.3}, "r²SCAN-D4 against ωB97M-V": {"on_each_member's_sign": {"agree": 4, "disagree": 0}, "on_each_pair's_order": {"agree": 5, "disagree": 1}, "mean_difference": 0.14, "mean_absolute_difference_as_percent_of_the_mean_size": 1.7, "mean_absolute_difference_in_changes_between_members_as_percent_of_their_mean_size": 24.1}, "B2GP-PLYP-D3(BJ) against ωB97M-V": {"on_each_member's_sign": {"agree": 4, "disagree": 0}, "on_each_pair's_order": {"agree": 6, "disagree": 0}, "mean_difference": 0.01, "mean_absolute_difference_as_percent_of_the_mean_size": 0.3, "mean_absolute_difference_in_changes_between_members_as_percent_of_their_mean_size": 7.0}, "CCSD(T) against ωB97M-V": {"on_each_member's_sign": {"agree": 3, "disagree": 0}, "on_each_pair's_order": {"agree": 3, "disagree": 0}, "mean_difference": 0.0633, "mean_absolute_difference_as_percent_of_the_mean_size": 0.5, "mean_absolute_difference_in_changes_between_members_as_percent_of_their_mean_size": 3.6}}}, {"quantity": "the threshold at 0 K of dissociative attachment, with the electron on what remains, in eV", "methods_and_checks": ["A threshold is the least energy that an electron has to bring for the parts at rest, with no barrier or resonance calculated, and a negative one means that the step gives out energy. Single points in PySCF, in a triple-zeta basis with diffuse functions (quadruple zeta for CCSD(T)), on ωB97X-D3(BJ) structures, with a shared spin–orbit shift and, unless the value is vertical, zero-point energy. A member may never have been made. Each ion has the lowest form that any start reached. Other isomers weren't searched for, and may lie lower. Thresholds of attachment aren't checked against measurements."], "members": [{"member": "e⁻ + SiH2FCl → SiH2F⁻ + Cl (X = Cl)", "ωB97M-V": 3.41, "PBE0-D3(BJ)": 3.41, "r²SCAN-D4": 3.48, "B2GP-PLYP-D3(BJ)": 3.48, "CCSD(T)": 3.43}, {"member": "e⁻ + SiH2FBr → SiH2F⁻ + Br (X = Br)", "ωB97M-V": 2.57, "PBE0-D3(BJ)": 2.68, "r²SCAN-D4": 2.76, "B2GP-PLYP-D3(BJ)": 2.74, "CCSD(T)": 2.66}, {"member": "e⁻ + SiH2FI → SiH2F⁻ + I (X = I)", "ωB97M-V": 1.72, "PBE0-D3(BJ)": 1.88, "r²SCAN-D4": 1.9, "B2GP-PLYP-D3(BJ)": 1.92, "CCSD(T)": 1.79}, {"member": "e⁻ + SiH2F(NsBu2) → SiH2F⁻ + NsBu2 (X = NsBu2, di-sec-butylamido)", "ωB97M-V": 2.67, "PBE0-D3(BJ)": 2.58, "r²SCAN-D4": 2.48, "B2GP-PLYP-D3(BJ)": 2.81}], "agreement": {"margin": 0.05, "all methods": {"on_each_member's_sign": {"agree": 4, "disagree": 0}, "on_each_pair's_order": {"agree": 5, "disagree": 1}}, "PBE0-D3(BJ) against ωB97M-V": {"on_each_member's_sign": {"agree": 4, "disagree": 0}, "on_each_pair's_order": {"agree": 5, "disagree": 1}, "mean_difference": 0.045, "mean_absolute_difference_as_percent_of_the_mean_size": 3.5, "mean_absolute_difference_in_changes_between_members_as_percent_of_their_mean_size": 16.6}, "r²SCAN-D4 against ωB97M-V": {"on_each_member's_sign": {"agree": 4, "disagree": 0}, "on_each_pair's_order": {"agree": 5, "disagree": 1}, "mean_difference": 0.0625, "mean_absolute_difference_as_percent_of_the_mean_size": 6.1, "mean_absolute_difference_in_changes_between_members_as_percent_of_their_mean_size": 24.2}, "B2GP-PLYP-D3(BJ) against ωB97M-V": {"on_each_member's_sign": {"agree": 4, "disagree": 0}, "on_each_pair's_order": {"agree": 6, "disagree": 0}, "mean_difference": 0.145, "mean_absolute_difference_as_percent_of_the_mean_size": 5.6, "mean_absolute_difference_in_changes_between_members_as_percent_of_their_mean_size": 8.1}, "CCSD(T) against ωB97M-V": {"on_each_member's_sign": {"agree": 3, "disagree": 0}, "on_each_pair's_order": {"agree": 3, "disagree": 0}, "mean_difference": 0.06, "mean_absolute_difference_as_percent_of_the_mean_size": 2.3, "mean_absolute_difference_in_changes_between_members_as_percent_of_their_mean_size": 4.1}}}]}